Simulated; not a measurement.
{"formula": "Pt3AuB", "space_group": "C2/m", "property": "relaxed structure and formation energy", "method": {"name": "r²SCAN", "program": "our DFT code", "known_error": "On alloys and other crystals with few anions or none in our tests, it missed measured formation enthalpies by 0.05 eV per atom and volumes by 1.5% on average. Its competing phases and elements may have used any of our builds. Put on one zero, their energies agreed within 0.13 meV per atom in nine of ten, but about one magnetic run in fifty ended in another state."}, "notes": ["A learned potential took the relaxation's first steps, and DFT finished it. No distortion of lower symmetry was looked for, except any that an order of spins or orbitals brings, so the crystal may be unstable against one.", "The values with spin–orbit coupling rest on a further run, with no atom moved. All the others leave it out. In our tests on six compounds, our DFT code and VASP differed by 0.01 eV per atom on average in the coupling's effect on the formation energy.", "The hull is built from a list of measured and predicted phases of these elements, in the same method. Most of those were relaxed by a learned potential and then loosely by DFT, which in a few left the potential's cell as it was.", "In our tests the cohesive energies of 22 transition metals missed by 0.4 eV per atom on average, and a compound carries its elements' errors in proportion.", "The states at the Fermi level are averaged over about 0.1 eV.", "A label such as Pt1 counts that element's sites, in the structure's order.", "The formation energy is relative to fcc Pt, fcc Au and α-rhombohedral B.", "Our list of phases has no other structure of this formula, so none was compared."], "structure": {"cell": {"a": 5.595, "b": 9.791, "c": 5.509, "beta": 104.45}, "sites": [["Pt", "4i", 0.0617, 0, 0.2673], ["Pt", "8j", 0.1845, 0.2499, 0.7337], ["Au", "4i", 0.4361, 0, 0.736], ["B", "4g", 0, 0.1645, 0]], "relaxed_in": "r²SCAN", "before_relaxation": {"source": "a calculated one from the Alexandria database", "space_group": "C2/m", "cell": {"a": 5.67, "b": 9.869, "c": 5.545, "beta": 104.72}, "sites": [["Pt", "4i", 0.0632, 0, 0.2673], ["Pt", "8j", 0.1835, 0.2499, 0.7341], ["Au", "4i", 0.4343, 0, 0.7349], ["B", "4g", 0, 0.1646, 0]]}}, "values": {"formation_energy_eV_per_atom": -0.207, "energy_above_hull_meV_per_atom": 0, "cohesive_energy_eV_per_atom": 5.54, "band_gap_eV": 0.0, "states_at_fermi_level_per_eV_per_atom": 0.31, "unenhanced_sommerfeld_coefficient_mJ_per_K2_per_mol_of_atoms": 0.73, "density_g_per_cm3": 18.02, "volume_Å3_per_atom": 14.61, "magnetic_order": "none", "formation_energy_with_spin_orbit_eV_per_atom": -0.183, "band_gap_with_spin_orbit_eV": 0.0, "states_at_fermi_level_with_spin_orbit_per_eV_per_atom": 0.34, "dimensions_of_bonding": 3, "is_polar": false, "nearest_neighbours_Å": {"Pt–B": 2.15, "Pt–Au": 2.78}, "neighbours": {"Pt1": "2 B at 2.15 Å (97° apart), 3 Au (1 at 2.78, 1 at 2.81 and 1 at 2.89 Å) and 6 Pt at 2.81 to 2.85 Å", "Pt2": "2 B at 2.16 Å (98° apart), 7 Pt at 2.80 to 2.87 Å and 2 Au at 2.82 Å", "Au": "7 Pt at 2.78 to 2.89 Å and 2 Au at 2.82 and 2.86 Å", "B": "6 Pt (2 at 2.15 and 4 at 2.16 Å) [BPt₆ trigonal prism]"}, "lowest_mixture_of_other_formulas": [{"formula": "Pt3B", "space_group": "P222_1", "share_of_atoms": 0.8, "formation_energy_eV_per_atom": -0.238, "structure_is_by_analogy": true}, {"formula": "Au", "share_of_atoms": 0.2}], "energy_above_that_mixture_meV_per_atom": -17}, "notes_on_the_results": {"notes": ["No lower state came from starting with parallel spins."]}, "run_times": {"relaxation_and_ground_state": ["The learned potential PET-MAD, first guess at the structure, which DFT may not use (10 atoms): 12 s on 4 vCPUs (AMD EPYC).", "Our DFT code, r²SCAN single point, 2 runs (10 atoms): 9 s (240 k-points, light settings) and 19 s (4×4×4 k-mesh, spin-polarised) on 4 vCPUs.", "Our DFT code, r²SCAN single point, 3 runs (10 atoms): from 9 s to 17 s (both of those: 240 k-points, spin-polarised, light settings) on 16 vCPUs (Intel Xeon), summing to 42 s.", "Our DFT code, r²SCAN relaxation, 2 runs (10 atoms): 16 s (288 k-points, 5 steps) and 22 s (600 k-points, 4 steps) on 16 vCPUs (Intel Xeon).", "Our DFT code, r²SCAN single point with band energies (10 atoms, 288 k-points, bands at 452 k-points): 23 s on 16 vCPUs (Intel Xeon).", "Our DFT code, r²SCAN single point with density of states (10 atoms, 135 k-points, 1,080-point k-mesh for the density of states): 19 s on 16 vCPUs (Intel Xeon).", "Our DFT code, r²SCAN+SOC single point with density of states (10 atoms, 135 k-points, 1,080-point k-mesh for the density of states): 53 s on 16 vCPUs (Intel Xeon).", "Together these used 49 vCPU-minutes."]}}